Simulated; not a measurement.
{"formula": "C38H30S2", "space_group": "P-1", "property": "Bader charges", "method": {"name": "r²SCAN+rVV10, with Bader's analysis of the density", "program": "our DFT code", "known_error": "In our tests on over 100 crystals, our DFT code's and VASP's mean charges of an element differed by 0.01 e in the median, and by about 0.3 e at most, in perchlorates, where our DFT code's match a calculation with all the electrons."}, "notes": ["Sites are numbered by element in the order of the structure's list, and are given only where an element's atoms differ by 0.05 e or more.", "A Bader charge is not an oxidation state: in a salt it's usually smaller, and in an alloy it also counts how the atoms share the space.", "Our own script averages the atoms' charges, and gives any maximum of the density on a bond between two like atoms of a non-metal or metalloid to those atoms."], "caution": "The crystal's structure or ground state is in some doubt; see the notes after the results.", "values": {"mean_charges_e": {"C": -0.04, "H": 0.03, "S": 0.25}, "charges_of_unlike_sites_e": {"C1": -0.03, "C2": -0.02, "C3": -0.01, "C4": -0.03, "C5": -0.02, "C6": 0.02, "C7": -0.02, "C8": -0.01, "C9": -0.03, "C10": -0.03, "C11": -0.03, "C12": -0.02, "C13": -0.05, "C14": 0.0, "C15": -0.02, "C16": -0.04, "C17": 0.03, "C18": -0.22, "C19": -0.17}, "mean_basin_volumes_Å3": {"C": 10.3, "H": 7.1, "S": 27.2}}, "structure": {"cell": {"a": 6.643, "b": 7.882, "c": 12.85, "alpha": 83.31, "beta": 90.87, "gamma": 83.2}, "sites": [["C", "2i", 0.0309, 0.0262, 0.1933], ["C", "2i", 0.0552, 0.7381, 0.9473], ["C", "2i", 0.0772, 0.1233, 0.098], ["C", "2i", 0.1509, 0.9307, 0.7591], ["C", "2i", 0.18, 0.5134, 0.2158], ["C", "2i", 0.1959, 0.8861, 0.2228], ["C", "2i", 0.2117, 0.7652, 0.3194], ["C", "2i", 0.2135, 0.5868, 0.3164], ["C", "2i", 0.2371, 0.6949, 0.8979], ["C", "2i", 0.2307, 0.8279, 0.417], ["C", "2i", 0.2328, 0.4771, 0.4097], ["C", "2i", 0.2424, 0.0152, 0.4236], ["C", "2i", 0.248, 0.7129, 0.5086], ["C", "2i", 0.2483, 0.5368, 0.5068], ["C", "2i", 0.2668, 0.4139, 0.6054], ["C", "2i", 0.2841, 0.7904, 0.8052], ["C", "2i", 0.2713, 0.0447, 0.067], ["C", "2i", 0.3339, 0.8995, 0.1448], ["C", "2i", 0.4123, 0.0646, 0.9919], ["H", "2i", 0.0196, 0.6645, 0.0198], ["H", "2i", 0.0312, 0.566, 0.1808], ["H", "2i", 0.0946, 0.0925, 0.4091], ["H", "2i", 0.1904, 0.0064, 0.6879], ["H", "2i", 0.2423, 0.4813, 0.6745], ["H", "2i", 0.1561, 0.3222, 0.6042], ["H", "2i", 0.1821, 0.374, 0.23], ["H", "2i", 0.23, 0.3406, 0.4066], ["H", "2i", 0.2643, 0.7621, 0.5834], ["H", "2i", 0.2982, 0.0356, 0.501], ["H", "2i", 0.2927, 0.5425, 0.1573], ["H", "2i", 0.3429, 0.5868, 0.9322], ["H", "2i", 0.344, 0.0672, 0.3651], ["H", "2i", 0.4272, 0.7557, 0.7688], ["H", "2i", 0.4177, 0.3409, 0.6134], ["S", "2i", 0.4308, 0.2097, 0.8807]], "relaxed_in": "r²SCAN+rVV10", "starting_structure": "a measured one from the Crystallography Open Database"}, "ground_state": {"method": "r²SCAN+rVV10", "program": "our DFT code", "energy_above_hull_meV_per_atom": 147, "magnetic_order": "none"}, "notes_on_the_results": {"notes": ["The remaining notes are on the crystal's structure and ground state.", "Its volume ends 7% smaller and its cell's a ends 6% shorter than in the measured structure from which it began. The calculation leaves out thermal and zero-point expansion.", "In our tests on crystals of molecules, so narrow a gap in r²SCAN+rVV10 was typically 25 to 40% narrower than HSE06's, which may itself be too narrow."]}, "run_times": {"this_property": ["Our DFT code, r²SCAN+rVV10 single point with Bader charges (70 atoms, 60 k-points): 51 s on 16 vCPUs (Intel Xeon)."]}}